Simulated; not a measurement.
{"series": "A free film of a compound in the phase tetragonal (P4₂/nmc) with (001) faces, 6 layers of cations thick, at its crystal's own lattice, with 1 × (HF taken up) on each face of the cell", "what_changes": "the compound", "about": "These values are gathered from the members' own records, and the series may have further members that aren't given here. A pair of members is compared in the methods that have both. The methods disagree on it if two put it in opposite orders, each by more than any stated margin, and it's otherwise too close to tell if one is within that margin. Signs are counted likewise. A percentage is null where the mean size is within the margin. Agreement between methods doesn't show that they're right.", "quantities": [{"quantity": "the film's energy over the compound's usual crystal, against free HF at 0 K, in meV per cation", "methods_and_checks": ["Single points, in VASP unless another code is named, on r²SCAN+rVV10 structures that the learned potential PET-MAD searched, at 0 K with static nuclei. One-shot HSE06 is HSE06's energy and levels on r²SCAN+rVV10's orbitals, without self-consistency. It hasn't been checked against measurements. A search with twice the effort, from another seed, found a lower form, by over 0.02 J/m², in 3 of 34 films with an ending or moved ions that keep their phase. The largest gain was 0.09 J/m², or 8% of their mean surface energy. The records give the forms so found, but a film with no such start may have missed as much."], "members": [{"member": "HfO2", "note": "It has left its phase, as it was cut, and its middle fits the monoclinic (P2₁/c) crystal. The bare film that its change counts from is only metastable, 0.19 J/m² over one that has left the phase, in r²SCAN+rVV10.", "r²SCAN+rVV10": 114.4, "r²SCAN": 73.3, "PBEsol": 67.8, "LDA": 43.5, "one-shot HSE06": 69.7, "HSE06": 68.1}, {"member": "ZrO2", "note": "It has left its phase, as it was cut. The bare film that its change counts from is only metastable, 0.03 J/m² over one that has left the phase, in r²SCAN+rVV10.", "r²SCAN+rVV10": 91.7, "r²SCAN": 53.2, "PBEsol": 46.2, "LDA": 26.0, "one-shot HSE06": 47.2, "HSE06": 46.7}, {"member": "Hf0.5Zr0.5O2", "note": "It has left its phase, as it was cut, and its middle fits the monoclinic (P2₁/c) crystal. The bare film that its change counts from is only metastable, 0.13 J/m² over one that has left the phase, in r²SCAN+rVV10.", "r²SCAN+rVV10": 102.9, "r²SCAN": 63.1, "PBEsol": 56.7, "LDA": 35.1, "one-shot HSE06": 58.4, "HSE06": 57.6}], "agreement": {"margin": 3.0, "all methods": {"on_each_member's_sign": {"agree": 3, "disagree": 0}, "on_each_pair's_order": {"agree": 3, "disagree": 0}}, "r²SCAN against r²SCAN+rVV10": {"on_each_member's_sign": {"agree": 3, "disagree": 0}, "on_each_pair's_order": {"agree": 3, "disagree": 0}, "mean_difference": -39.8, "mean_absolute_difference_as_percent_of_the_mean_size": 38.6, "mean_absolute_difference_in_changes_between_members_as_percent_of_their_mean_size": 11.5}, "PBEsol against r²SCAN+rVV10": {"on_each_member's_sign": {"agree": 3, "disagree": 0}, "on_each_pair's_order": {"agree": 3, "disagree": 0}, "mean_difference": -46.1, "mean_absolute_difference_as_percent_of_the_mean_size": 44.8, "mean_absolute_difference_in_changes_between_members_as_percent_of_their_mean_size": 4.8}, "LDA against r²SCAN+rVV10": {"on_each_member's_sign": {"agree": 3, "disagree": 0}, "on_each_pair's_order": {"agree": 3, "disagree": 0}, "mean_difference": -68.1, "mean_absolute_difference_as_percent_of_the_mean_size": 66.1, "mean_absolute_difference_in_changes_between_members_as_percent_of_their_mean_size": 22.9}, "one-shot HSE06 against r²SCAN+rVV10": {"on_each_member's_sign": {"agree": 3, "disagree": 0}, "on_each_pair's_order": {"agree": 3, "disagree": 0}, "mean_difference": -44.6, "mean_absolute_difference_as_percent_of_the_mean_size": 43.3, "mean_absolute_difference_in_changes_between_members_as_percent_of_their_mean_size": 0.9}, "HSE06 against r²SCAN+rVV10": {"on_each_member's_sign": {"agree": 3, "disagree": 0}, "on_each_pair's_order": {"agree": 3, "disagree": 0}, "mean_difference": -45.5, "mean_absolute_difference_as_percent_of_the_mean_size": 44.2, "mean_absolute_difference_in_changes_between_members_as_percent_of_their_mean_size": 5.7}}}, {"quantity": "the film's gap, in eV", "methods_and_checks": ["Single points, in VASP unless another code is named, on r²SCAN+rVV10 structures that the learned potential PET-MAD searched, at 0 K with static nuclei. One-shot HSE06 is HSE06's energy and levels on r²SCAN+rVV10's orbitals, without self-consistency. The crystals' ionisation energies in HSE06, one-shot or self-consistent, against 9 from photoemission on oxides and GaN: 7% off on average (our mark is 10%), and 3 are too large in size; the changes between them are 71% off (mark 50%), and 24 of 27 go the right way. This missed our marks. A search with twice the effort, from another seed, found a lower form, by over 0.02 J/m², in 3 of 34 films with an ending or moved ions that keep their phase. The largest gain was 0.09 J/m², or 8% of their mean surface energy. The records give the forms so found, but a film with no such start may have missed as much. With hydrogen on the faces, the levels depend on which of several nearly tied arrangements is lowest. In 33 of our first 94 watered films with several forms, those within 0.1 eV of each other differed by over 0.5 eV in the vacuum's step, and by up to 1.9 eV, or 30% of an ionisation energy. One-shot gaps are wider than self-consistent ones by 10% in TiO2, 32% in CeO2, and within 5% of them in our other compounds that had both."], "members": [{"member": "HfO2", "note": "It has left its phase, as it was cut, and its middle fits the monoclinic (P2₁/c) crystal. The bare film that its change counts from is only metastable, 0.19 J/m² over one that has left the phase, in r²SCAN+rVV10.", "r²SCAN+rVV10": 4.83, "one-shot HSE06": 6.1, "HSE06": 5.98}, {"member": "ZrO2", "note": "It has left its phase, as it was cut. The bare film that its change counts from is only metastable, 0.03 J/m² over one that has left the phase, in r²SCAN+rVV10.", "r²SCAN+rVV10": 4.55, "one-shot HSE06": 5.76, "HSE06": 5.67}, {"member": "Hf0.5Zr0.5O2", "note": "It has left its phase, as it was cut, and its middle fits the monoclinic (P2₁/c) crystal. The bare film that its change counts from is only metastable, 0.13 J/m² over one that has left the phase, in r²SCAN+rVV10.", "r²SCAN+rVV10": 4.63, "one-shot HSE06": 5.88, "HSE06": 5.77}], "agreement": {"margin": 0.05, "all methods": {"on_each_member's_sign": {"agree": 3, "disagree": 0}, "on_each_pair's_order": {"agree": 3, "disagree": 0}}, "one-shot HSE06 against r²SCAN+rVV10": {"on_each_member's_sign": {"agree": 3, "disagree": 0}, "on_each_pair's_order": {"agree": 3, "disagree": 0}, "mean_difference": 1.24, "mean_absolute_difference_as_percent_of_the_mean_size": 26.6, "mean_absolute_difference_in_changes_between_members_as_percent_of_their_mean_size": 21.4}, "HSE06 against r²SCAN+rVV10": {"on_each_member's_sign": {"agree": 3, "disagree": 0}, "on_each_pair's_order": {"agree": 3, "disagree": 0}, "mean_difference": 1.14, "mean_absolute_difference_as_percent_of_the_mean_size": 24.3, "mean_absolute_difference_in_changes_between_members_as_percent_of_their_mean_size": 10.7}}}, {"quantity": "the energy of the change from the bare film, against free HF at 0 K, in eV for each (HF taken up)", "methods_and_checks": ["Single points, in VASP unless another code is named, on r²SCAN+rVV10 structures that the learned potential PET-MAD searched, at 0 K with static nuclei. One-shot HSE06 is HSE06's energy and levels on r²SCAN+rVV10's orbitals, without self-consistency. It hasn't been checked against measurements. A search with twice the effort, from another seed, found a lower form, by over 0.02 J/m², in 3 of 34 films with an ending or moved ions that keep their phase. The largest gain was 0.09 J/m², or 8% of their mean surface energy. The records give the forms so found, but a film with no such start may have missed as much."], "members": [{"member": "HfO2", "note": "It has left its phase, as it was cut, and its middle fits the monoclinic (P2₁/c) crystal. The bare film that its change counts from is only metastable, 0.19 J/m² over one that has left the phase, in r²SCAN+rVV10.", "r²SCAN+rVV10": -2.896, "r²SCAN": -2.803, "PBEsol": -2.693, "LDA": -3.2, "one-shot HSE06": -2.63, "HSE06": -2.628}, {"member": "ZrO2", "note": "It has left its phase, as it was cut. The bare film that its change counts from is only metastable, 0.03 J/m² over one that has left the phase, in r²SCAN+rVV10.", "r²SCAN+rVV10": -2.475, "r²SCAN": -2.393, "PBEsol": -2.379, "LDA": -2.856, "one-shot HSE06": -2.344, "HSE06": -2.346}, {"member": "Hf0.5Zr0.5O2", "note": "It has left its phase, as it was cut, and its middle fits the monoclinic (P2₁/c) crystal. The bare film that its change counts from is only metastable, 0.13 J/m² over one that has left the phase, in r²SCAN+rVV10.", "r²SCAN+rVV10": -2.674, "r²SCAN": -2.586, "PBEsol": -2.531, "LDA": -3.022, "one-shot HSE06": -2.479, "HSE06": -2.478}], "agreement": {"margin": 0.03, "all methods": {"on_each_member's_sign": {"agree": 3, "disagree": 0}, "on_each_pair's_order": {"agree": 3, "disagree": 0}}, "r²SCAN against r²SCAN+rVV10": {"on_each_member's_sign": {"agree": 3, "disagree": 0}, "on_each_pair's_order": {"agree": 3, "disagree": 0}, "mean_difference": 0.0877, "mean_absolute_difference_as_percent_of_the_mean_size": 3.3, "mean_absolute_difference_in_changes_between_members_as_percent_of_their_mean_size": 2.6}, "PBEsol against r²SCAN+rVV10": {"on_each_member's_sign": {"agree": 3, "disagree": 0}, "on_each_pair's_order": {"agree": 3, "disagree": 0}, "mean_difference": 0.147, "mean_absolute_difference_as_percent_of_the_mean_size": 5.5, "mean_absolute_difference_in_changes_between_members_as_percent_of_their_mean_size": 25.4}, "LDA against r²SCAN+rVV10": {"on_each_member's_sign": {"agree": 3, "disagree": 0}, "on_each_pair's_order": {"agree": 3, "disagree": 0}, "mean_difference": -0.344, "mean_absolute_difference_as_percent_of_the_mean_size": 12.8, "mean_absolute_difference_in_changes_between_members_as_percent_of_their_mean_size": 18.3}, "one-shot HSE06 against r²SCAN+rVV10": {"on_each_member's_sign": {"agree": 3, "disagree": 0}, "on_each_pair's_order": {"agree": 3, "disagree": 0}, "mean_difference": 0.197, "mean_absolute_difference_as_percent_of_the_mean_size": 7.4, "mean_absolute_difference_in_changes_between_members_as_percent_of_their_mean_size": 32.1}, "HSE06 against r²SCAN+rVV10": {"on_each_member's_sign": {"agree": 3, "disagree": 0}, "on_each_pair's_order": {"agree": 3, "disagree": 0}, "mean_difference": 0.198, "mean_absolute_difference_as_percent_of_the_mean_size": 7.4, "mean_absolute_difference_in_changes_between_members_as_percent_of_their_mean_size": 33.0}}}]}